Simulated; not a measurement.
{"series": "Ions by the loss of Cl from MCl3(OH), in the gas", "what_changes": "the central atom, M", "about": "These values are gathered from the members' own records, and the series may have further members that aren't given here. A pair of members is compared in the methods that have both. The methods disagree on it if two put it in opposite orders, each by more than any stated margin, and it's otherwise too close to tell if one is within that margin. Signs are counted likewise. A percentage is null where the mean size is within the margin. Agreement between methods doesn't show that they're right.", "quantities": [{"quantity": "the threshold at 0 K of dissociative attachment, with the electron on what is lost, in eV", "methods_and_checks": ["A threshold is the least energy that an electron has to bring for the parts at rest, with no barrier or resonance calculated, and a negative one means that the step gives out energy. Single points in PySCF, in a triple-zeta basis with diffuse functions (quadruple zeta for CCSD(T)), on ωB97X-D3(BJ) structures, with a shared spin–orbit shift and, unless the value is vertical, zero-point energy. A member may never have been made. Each ion has the lowest form that any start reached. Other isomers weren't searched for, and may lie lower. Thresholds of attachment aren't checked against measurements."], "members": [{"member": "e⁻ + TiCl3(OH) → TiCl2(OH) + Cl⁻", "ωB97M-V": 0.12, "PBE0-D3(BJ)": 0.35, "r²SCAN-D4": 0.66, "B2GP-PLYP-D3(BJ)": 0.51, "CCSD(T)": 0.47}, {"member": "e⁻ + HfCl3(OH) → HfCl2(OH) + Cl⁻", "ωB97M-V": 1.7, "PBE0-D3(BJ)": 1.7, "r²SCAN-D4": 1.7, "B2GP-PLYP-D3(BJ)": 1.78, "CCSD(T)": 1.72}, {"member": "e⁻ + TaCl3(OH) → TaCl2(OH) + Cl⁻", "note": "The triplet of TaCl2(OH) lies too close to its singlet to be sure of its spin. In ωB97M-V, TaCl2(OH) is a mixture of spins (⟨S²⟩ is 0.32, against 0.00 for a pure singlet), and no energy is corrected for that.", "ωB97M-V": 0.62, "PBE0-D3(BJ)": 0.83, "r²SCAN-D4": 0.84, "B2GP-PLYP-D3(BJ)": 0.8, "CCSD(T)": 0.66}, {"member": "e⁻ + WCl3(OH) → WCl2(OH) + Cl⁻", "ωB97M-V": 0.18, "PBE0-D3(BJ)": 0.25, "r²SCAN-D4": 0.33, "B2GP-PLYP-D3(BJ)": 0.32, "CCSD(T)": 0.15}, {"member": "e⁻ + RuCl3(OH) → RuCl2(OH) + Cl⁻", "note": "The doublet of RuCl2(OH) lies too close to its quartet to be sure of its spin.", "ωB97M-V": -1.11, "PBE0-D3(BJ)": -1.02, "r²SCAN-D4": -0.9, "B2GP-PLYP-D3(BJ)": -0.79, "CCSD(T)": -0.99}, {"member": "e⁻ + IrCl3(OH) → IrCl2(OH) + Cl⁻", "note": "The triplet of IrCl2(OH) lies too close to its singlet to be sure of its spin.", "ωB97M-V": -1.34, "PBE0-D3(BJ)": -1.0, "r²SCAN-D4": -0.71, "B2GP-PLYP-D3(BJ)": -1.18, "CCSD(T)": -1.25}, {"member": "e⁻ + SiCl3(OH) → SiCl2(OH) + Cl⁻", "ωB97M-V": 1.28, "PBE0-D3(BJ)": 1.16, "r²SCAN-D4": 1.09, "B2GP-PLYP-D3(BJ)": 1.21, "CCSD(T)": 1.29}, {"member": "e⁻ + GeCl3(OH) → GeCl2(OH) + Cl⁻", "ωB97M-V": 0.28, "PBE0-D3(BJ)": 0.29, "r²SCAN-D4": 0.21, "B2GP-PLYP-D3(BJ)": 0.35, "CCSD(T)": 0.41}, {"member": "e⁻ + SnCl3(OH) → SnCl2(OH) + Cl⁻", "ωB97M-V": 0.02, "PBE0-D3(BJ)": 0.01, "r²SCAN-D4": -0.07, "B2GP-PLYP-D3(BJ)": 0.03, "CCSD(T)": 0.12}], "agreement": {"margin": 0.05, "all methods": {"on_each_member's_sign": {"agree": 8, "disagree": 1}, "on_each_pair's_order": {"agree": 31, "disagree": 4, "too_close_to_tell": 1}}, "PBE0-D3(BJ) against ωB97M-V": {"on_each_member's_sign": {"agree": 8, "disagree": 0, "too_close_to_tell": 1}, "on_each_pair's_order": {"agree": 32, "disagree": 2, "too_close_to_tell": 2}, "mean_difference": 0.0911, "mean_absolute_difference_as_percent_of_the_mean_size": 16.2, "mean_absolute_difference_in_changes_between_members_as_percent_of_their_mean_size": 14.8}, "r²SCAN-D4 against ωB97M-V": {"on_each_member's_sign": {"agree": 8, "disagree": 0, "too_close_to_tell": 1}, "on_each_pair's_order": {"agree": 32, "disagree": 4}, "mean_difference": 0.156, "mean_absolute_difference_as_percent_of_the_mean_size": 31.6, "mean_absolute_difference_in_changes_between_members_as_percent_of_their_mean_size": 28.8}, "B2GP-PLYP-D3(BJ) against ωB97M-V": {"on_each_member's_sign": {"agree": 8, "disagree": 0, "too_close_to_tell": 1}, "on_each_pair's_order": {"agree": 33, "disagree": 2, "too_close_to_tell": 1}, "mean_difference": 0.142, "mean_absolute_difference_as_percent_of_the_mean_size": 21.4, "mean_absolute_difference_in_changes_between_members_as_percent_of_their_mean_size": 14.8}, "CCSD(T) against ωB97M-V": {"on_each_member's_sign": {"agree": 8, "disagree": 0, "too_close_to_tell": 1}, "on_each_pair's_order": {"agree": 33, "disagree": 2, "too_close_to_tell": 1}, "mean_difference": 0.0922, "mean_absolute_difference_as_percent_of_the_mean_size": 13.4, "mean_absolute_difference_in_changes_between_members_as_percent_of_their_mean_size": 10.3}}}, {"quantity": "the threshold at 0 K of dissociative ionisation, in eV", "methods_and_checks": ["A threshold is the least energy that an electron has to bring for the parts at rest, with no barrier or resonance calculated, and a negative one means that the step gives out energy. Single points in PySCF, in a triple-zeta basis with diffuse functions (quadruple zeta for CCSD(T)), on ωB97X-D3(BJ) structures, with a shared spin–orbit shift and, unless the value is vertical, zero-point energy. A member may never have been made. Each ion has the lowest form that any start reached. Other isomers weren't searched for, and may lie lower. The check that follows covers only the members that are marked as within it. On 16 measured thresholds of dissociative ionisation (of halomethanes, three hydrides and three carbonyls), ωB97M-V is off by a mean of 0.25 eV (2.1%), which passes the limit of 3% that was set beforehand, as do its trends."], "members": [{"member": "e⁻ + TiCl3(OH) → TiCl2(OH)⁺ + Cl + 2 e⁻", "ωB97M-V": 12.39, "PBE0-D3(BJ)": 12.37, "r²SCAN-D4": 12.44, "B2GP-PLYP-D3(BJ)": 12.38, "CCSD(T)": 12.43}, {"member": "e⁻ + HfCl3(OH) → HfCl2(OH)⁺ + Cl + 2 e⁻", "ωB97M-V": 12.62, "PBE0-D3(BJ)": 12.55, "r²SCAN-D4": 12.64, "B2GP-PLYP-D3(BJ)": 12.63, "CCSD(T)": 12.62}, {"member": "e⁻ + TaCl3(OH) → TaCl2(OH)⁺ + Cl + 2 e⁻", "ωB97M-V": 11.47, "PBE0-D3(BJ)": 11.44, "r²SCAN-D4": 11.47, "B2GP-PLYP-D3(BJ)": 11.4, "CCSD(T)": 11.37}, {"member": "e⁻ + WCl3(OH) → WCl2(OH)⁺ + Cl + 2 e⁻", "note": "The singlet of WCl2(OH)⁺ lies too close to its triplet to be sure of its spin.", "ωB97M-V": 11.47, "PBE0-D3(BJ)": 11.43, "r²SCAN-D4": 11.45, "B2GP-PLYP-D3(BJ)": 11.4, "CCSD(T)": 11.37}, {"member": "e⁻ + RuCl3(OH) → RuCl2(OH)⁺ + Cl + 2 e⁻", "ωB97M-V": 11.76, "PBE0-D3(BJ)": 11.59, "r²SCAN-D4": 11.52, "B2GP-PLYP-D3(BJ)": 11.63, "CCSD(T)": 11.66}, {"member": "e⁻ + IrCl3(OH) → IrCl2(OH)⁺ + Cl + 2 e⁻", "ωB97M-V": 11.49, "PBE0-D3(BJ)": 11.53, "r²SCAN-D4": 11.61, "B2GP-PLYP-D3(BJ)": 11.33, "CCSD(T)": 11.42}, {"member": "e⁻ + SiCl3(OH) → SiCl2(OH)⁺ + Cl + 2 e⁻", "ωB97M-V": 12.26, "PBE0-D3(BJ)": 12.28, "r²SCAN-D4": 12.29, "B2GP-PLYP-D3(BJ)": 12.19, "CCSD(T)": 12.29}, {"member": "e⁻ + GeCl3(OH) → GeCl2(OH)⁺ + Cl + 2 e⁻", "ωB97M-V": 12.1, "PBE0-D3(BJ)": 12.09, "r²SCAN-D4": 12.13, "B2GP-PLYP-D3(BJ)": 12.06, "CCSD(T)": 12.12}, {"member": "e⁻ + SnCl3(OH) → SnCl2(OH)⁺ + Cl + 2 e⁻", "ωB97M-V": 12.09, "PBE0-D3(BJ)": 12.03, "r²SCAN-D4": 12.09, "B2GP-PLYP-D3(BJ)": 12.02, "CCSD(T)": 12.1}], "agreement": {"margin": 0.05, "all methods": {"on_each_member's_sign": {"agree": 9, "disagree": 0}, "on_each_pair's_order": {"agree": 30, "disagree": 3, "too_close_to_tell": 3}}, "PBE0-D3(BJ) against ωB97M-V": {"on_each_member's_sign": {"agree": 9, "disagree": 0}, "on_each_pair's_order": {"agree": 32, "disagree": 0, "too_close_to_tell": 4}, "mean_difference": -0.0378, "mean_absolute_difference_as_percent_of_the_mean_size": 0.4, "mean_absolute_difference_in_changes_between_members_as_percent_of_their_mean_size": 13.3}, "r²SCAN-D4 against ωB97M-V": {"on_each_member's_sign": {"agree": 9, "disagree": 0}, "on_each_pair's_order": {"agree": 30, "disagree": 1, "too_close_to_tell": 5}, "mean_difference": -0.00111, "mean_absolute_difference_as_percent_of_the_mean_size": 0.5, "mean_absolute_difference_in_changes_between_members_as_percent_of_their_mean_size": 18.8}, "B2GP-PLYP-D3(BJ) against ωB97M-V": {"on_each_member's_sign": {"agree": 9, "disagree": 0}, "on_each_pair's_order": {"agree": 32, "disagree": 0, "too_close_to_tell": 4}, "mean_difference": -0.0678, "mean_absolute_difference_as_percent_of_the_mean_size": 0.6, "mean_absolute_difference_in_changes_between_members_as_percent_of_their_mean_size": 11.9}, "CCSD(T) against ωB97M-V": {"on_each_member's_sign": {"agree": 9, "disagree": 0}, "on_each_pair's_order": {"agree": 32, "disagree": 0, "too_close_to_tell": 4}, "mean_difference": -0.03, "mean_absolute_difference_as_percent_of_the_mean_size": 0.4, "mean_absolute_difference_in_changes_between_members_as_percent_of_their_mean_size": 13.7}}}, {"quantity": "the threshold at 0 K of dissociative attachment, with the electron on what remains, in eV", "methods_and_checks": ["A threshold is the least energy that an electron has to bring for the parts at rest, with no barrier or resonance calculated, and a negative one means that the step gives out energy. Single points in PySCF, in a triple-zeta basis with diffuse functions (quadruple zeta for CCSD(T)), on ωB97X-D3(BJ) structures, with a shared spin–orbit shift and, unless the value is vertical, zero-point energy. A member may never have been made. Each ion has the lowest form that any start reached. Other isomers weren't searched for, and may lie lower. Thresholds of attachment aren't checked against measurements."], "members": [{"member": "e⁻ + TiCl3(OH) → TiCl2(OH)⁻ + Cl", "note": "ωB97M-V is 0.45 eV from CCSD(T) for this value, so the main value is unsure. CCSD(T) is unsure, since its triples move it by 0.86 eV for this value. Its own record has more doubts.", "ωB97M-V": 2.26, "PBE0-D3(BJ)": 2.52, "r²SCAN-D4": 3.03, "B2GP-PLYP-D3(BJ)": 2.7, "CCSD(T)": 2.71}, {"member": "e⁻ + HfCl3(OH) → HfCl2(OH)⁻ + Cl", "ωB97M-V": 4.23, "PBE0-D3(BJ)": 4.26, "r²SCAN-D4": 4.4, "B2GP-PLYP-D3(BJ)": 4.23, "CCSD(T)": 4.08}, {"member": "e⁻ + TaCl3(OH) → TaCl2(OH)⁻ (rearranged) + Cl", "note": "TaCl2(OH)⁻ has 1 new Ta–H contact at a bonding distance (2.27 Å). So this value isn't comparable with an intact ion's.", "ωB97M-V": 3.33, "PBE0-D3(BJ)": 3.43, "r²SCAN-D4": 3.54, "B2GP-PLYP-D3(BJ)": 3.34, "CCSD(T)": 3.16}, {"member": "e⁻ + WCl3(OH) → WCl2(OH)⁻ + Cl", "note": "The methods disagree on the spin of WCl2(OH)⁻: the quintet is lower in PBE0-D3(BJ) and r²SCAN-D4, by up to 0.08 eV. The relaxed WCl2(OH)⁻ is taken as the triplet in every method.", "ωB97M-V": 2.51, "PBE0-D3(BJ)": 2.66, "r²SCAN-D4": 2.76, "B2GP-PLYP-D3(BJ)": 2.52, "CCSD(T)": 2.32}, {"member": "e⁻ + RuCl3(OH) → RuCl2(OH)⁻ + Cl", "note": "CCSD(T) is unsure, since its triples move it by 0.82 eV for this value.", "ωB97M-V": -0.62, "PBE0-D3(BJ)": -0.35, "r²SCAN-D4": -0.01, "B2GP-PLYP-D3(BJ)": -0.28, "CCSD(T)": -0.58}, {"member": "e⁻ + IrCl3(OH) → IrCl2(OH)⁻ + Cl", "ωB97M-V": -0.81, "PBE0-D3(BJ)": -0.32, "r²SCAN-D4": 0.12, "B2GP-PLYP-D3(BJ)": -0.51, "CCSD(T)": -0.69}, {"member": "e⁻ + SiCl3(OH) → SiCl2(OH)⁻ + Cl", "ωB97M-V": 2.18, "PBE0-D3(BJ)": 2.24, "r²SCAN-D4": 2.34, "B2GP-PLYP-D3(BJ)": 2.23, "CCSD(T)": 2.24}, {"member": "e⁻ + GeCl3(OH) → GeCl2(OH)⁻ + Cl", "ωB97M-V": 0.29, "PBE0-D3(BJ)": 0.4, "r²SCAN-D4": 0.4, "B2GP-PLYP-D3(BJ)": 0.36, "CCSD(T)": 0.4}, {"member": "e⁻ + SnCl3(OH) → SnCl2(OH)⁻ + Cl", "ωB97M-V": -0.22, "PBE0-D3(BJ)": -0.17, "r²SCAN-D4": -0.17, "B2GP-PLYP-D3(BJ)": -0.31, "CCSD(T)": -0.22}], "agreement": {"margin": 0.05, "all methods": {"on_each_member's_sign": {"agree": 7, "disagree": 1, "too_close_to_tell": 1}, "on_each_pair's_order": {"agree": 32, "disagree": 4}}, "PBE0-D3(BJ) against ωB97M-V": {"on_each_member's_sign": {"agree": 9, "disagree": 0}, "on_each_pair's_order": {"agree": 35, "disagree": 0, "too_close_to_tell": 1}, "mean_difference": 0.169, "mean_absolute_difference_as_percent_of_the_mean_size": 9.2, "mean_absolute_difference_in_changes_between_members_as_percent_of_their_mean_size": 7.5}, "r²SCAN-D4 against ωB97M-V": {"on_each_member's_sign": {"agree": 7, "disagree": 1, "too_close_to_tell": 1}, "on_each_pair's_order": {"agree": 32, "disagree": 4}, "mean_difference": 0.362, "mean_absolute_difference_as_percent_of_the_mean_size": 19.8, "mean_absolute_difference_in_changes_between_members_as_percent_of_their_mean_size": 16.4}, "B2GP-PLYP-D3(BJ) against ωB97M-V": {"on_each_member's_sign": {"agree": 9, "disagree": 0}, "on_each_pair's_order": {"agree": 34, "disagree": 1, "too_close_to_tell": 1}, "mean_difference": 0.126, "mean_absolute_difference_as_percent_of_the_mean_size": 8.0, "mean_absolute_difference_in_changes_between_members_as_percent_of_their_mean_size": 9.6}, "CCSD(T) against ωB97M-V": {"on_each_member's_sign": {"agree": 9, "disagree": 0}, "on_each_pair's_order": {"agree": 35, "disagree": 1}, "mean_difference": 0.03, "mean_absolute_difference_as_percent_of_the_mean_size": 7.8, "mean_absolute_difference_in_changes_between_members_as_percent_of_their_mean_size": 10.2}}}]}